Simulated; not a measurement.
{"formula": "Ag5Cr2F12", "space_group": "C2/m", "property": "altermagnetism and spin splitting", "method": {"name": "r²SCAN+U (U = 1 eV on Cr)", "program": "dft", "known_error": "Its classing of a given order agreed with a second analysis for all 137 antiferromagnets in our tests, so it is as sure as the calculated order and structure."}, "notes": ["These values belong to the calculated collinear order, which may well not be the real one, and another order would have others.", "In the calculated order, spins are opposed in all of the Cr–Cr pairs at 2.99 Å and in none at 3.01 Å. The real crystal's pattern can be another.", "The remaining notes are on the crystal's structure and ground state.", "r²SCAN+U can choose the wrong magnetic order, or give one to a crystal that really has none."], "caution": "The crystal's structure or ground state is in some doubt; see the notes after the results.", "values": {"is_altermagnet": false, "largest_spin_moment_within_a_sphere_μB": 2.37}, "structure": {"cell": {"a": 12.905, "b": 6.003, "c": 7.413, "beta": 108.7}, "sites": [["Ag", "2a", 0, 0, 0], ["Ag", "4i", 0.3014, 0, 0.6885], ["Ag", "4i", 0.2879, 0, 0.1035], ["Cr", "4h", 0, 0.2507, 0.5], ["F", "4i", -0.005, 0, 0.3326], ["F", "4i", 0.5047, 0, 0.6722], ["F", "8j", 0.131, 0.2361, 0.0569], ["F", "8j", 0.153, 0.2606, 0.5739]], "relaxed_in": "r²SCAN+U (U = 1 eV on Cr)", "starting_structure": "a calculated one from the Alexandria database"}, "ground_state": {"method": "r²SCAN+U", "program": "dft", "energy_above_hull_meV_per_atom": 51, "magnetic_order": "antiferromagnetic"}, "notes_on_the_results": {"notes": ["It isn't an altermagnet, since a translation takes one spin's atoms to the other's, which makes the two spins' bands the same at every k-point. None of the orders that were searched is one.", "The remaining notes are on the crystal's structure and ground state.", "The crystal has moments on Ag, which has no U, and in our tests on such compounds the gap in r²SCAN+U was typically a third of HSE06's."]}}